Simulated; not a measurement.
{"formula": "SiP2O7", "space_group": "Pa-3", "property": "a first look at the phonon spectrum and its stability", "method": {"name": "harmonic phonons in a learned potential, starting from the crystal as relaxed in r²SCAN", "program": "the learned potential PET-OMAD", "settings": {"potential": "PET-OMAD"}, "run_in": "PET-OMAD", "by_quantity": ["highest phonon at Γ without LO–TO splitting: PET-OMAD, harmonic, on a structure that the potential relaxed and DFT didn't"], "in_general": "The potential, and not DFT, relaxes the crystal. Force constants come from moving each atom in a supercell. A potential has no electric fields or spins, so the LO–TO splitting is missing. In PET-MAD, 14 of 217 non-magnetic crystals known at room temperature have imaginary modes, and nine in ten of the stable ones' entropies lie within 8% of measured ones (CRC Handbook; Robie and Hemingway, 1995). The potential gives the forces, and no DFT is run. Our own scripts relax the crystal, and find the force constants and frequencies at the calculated wavevectors. phonopy interpolates, and the scripts sum over its modes.", "caveats": ["This is the small average cell, with straight P–O–P links. The real cubic crystal has a cell 27 times as large, in which most are bent."]}, "notes": ["Dispersion: the lowest and highest modes' frequencies in cm⁻¹ along three lines from Γ, in the reciprocal axes of the conventional cell, up to the wave that doubles the primitive cell. A point with * is interpolated."], "caution": "Some of these results are doubtful; see the notes after them.", "values": {"has_no_imaginary_phonon_by_a_learned_potential": false, "lowest_optical_phonon_at_Γ_(negative_if_imaginary)_by_a_learned_potential_in_cm⁻¹": 84, "highest_phonon_at_Γ_without_the_LO_shift_by_a_learned_potential_in_cm⁻¹": 1322, "lowest_phonon_among_the_waves_that_double_the_cell_(negative_if_imaginary)_by_a_learned_potential_in_cm⁻¹": -76, "most_imaginary_phonon_(negative_or_0_if_there_is_none)_by_a_learned_potential_in_cm⁻¹": -76, "top_of_the_phonon_spectrum_by_a_learned_potential_in_cm⁻¹": 1336, "mean_phonon_frequency_by_a_learned_potential_in_cm⁻¹": null, "ratio_of_the_lowest_phonon_gap's_upper_edge_to_its_lower_(1_if_there_is_no_gap)_by_a_learned_potential": null, "zero-point_energy_by_a_learned_potential_in_meV_per_atom": null, "vibrational_entropy_at_298_K_by_a_learned_potential_in_J/(K·mol_of_atoms)": null, "harmonic_heat_capacity_at_298_K_by_a_learned_potential_in_J/(K·mol_of_atoms)": null}, "structure": {"cell": {"a": 7.66}, "sites": [["Si", "4a", 0, 0, 0], ["P", "8c", 0.3805, 0.3805, 0.3805], ["O", "4b", 0.5, 0.5, 0.5], ["O", "24d", 0.0612, 0.6943, 0.3971]], "relaxed_in": "r²SCAN", "starting_structure": "a calculated one from the Materials Project"}, "notes_on_the_results": {"notes": ["Harmonic phonons in the learned potential PET-OMAD, which learned PBEsol, from moving each atom in a supercell at least 15 Å across. The potential itself relaxed the crystal, to 11.39 Å³ per atom, and every value here is for that structure, which DFT didn't relax. The potential has no electric fields, so a polar insulator's LO–TO splitting is missing, and the top of its spectrum may be too low.", "Stability: there are imaginary modes at 3 of the 4 wavevectors that were calculated. The lowest mode is 76i cm⁻¹ at R. It has 91% of its kinetic energy on O. O moves furthest. So in this potential the crystal would distort at 0 K. A potential can invent such a mode, and only DFT can settle it.", "At Γ the optical modes are at 84 (×2), 96 (×3), 102 (×3), 104, 126 (×3), 175, 196 (×3), 219 (×3), 224 (×2), 236 (×2), 237, 253 (×3), 255 (×3), 309 (×3), 350 (×3), 355 (×3), 358 (×3), 364, 377 (×2), 380 (×2), 381 (×3), 406 (×3), 409 (×2), 413 (×3), 415, 415 (×3), 419 (×3), 521 (×2), 537 (×3), 553 (×3), 592, 611 (×3), 637 (×3), 647 (×2), 661 (×3), 680, 697 (×3), 1031 (×3), 1033, 1116 (×2), 1120 (×3), 1160 (×3), 1167 (×3), 1173, 1174 (×3), 1179 (×2), 1188 (×3), 1216 and 1322 (×3) cm⁻¹. The whole spectrum's top is 1336 cm⁻¹.", "On the zone's boundary, where a wave doubles the cell, the lowest mode at each point is 76i cm⁻¹ at R, 61i cm⁻¹ at M and 56i cm⁻¹ at X.", "The following don't count as values, since they need every mode to be real. With every imaginary mode, which is 2.6% of all, taken as a real one of the same size, the sums over the zone give a mean frequency of 553 cm⁻¹, a zero-point energy of 102.8 meV per atom, and at 298 K an entropy of 14.8 and a heat capacity of 15.1 J/(K·mol of atoms). The lowest gap in the spectrum runs from 622 to 632 cm⁻¹.", "Along (ζ, 0, 0), ζ = 0: 0 (×3), 84 (×2), 96 (×3), 102 (×3), 104, 126 (×3), 175, 196 (×3), 219 (×3), 224 (×2), 236 (×2), 237, 253 (×3), 255 (×3), 309 (×3), …, 1174 (×3), 1179 (×2), 1188 (×3), 1216, 1322 (×3); ζ = 1/4*: 50i, 30, 42, 69, 72, 72, 92, 95, 101, 104, 109, 117, 138, 139, 142, …, 1191, 1193, 1245, 1323 (×2), 1335; ζ = 3/8*: 64i, 21i, 24, 61, 67, 87, 90, 102, 104, 105, 112, 130, 134, 137, 159, …, 1197, 1199, 1280, 1323 (×2), 1334; ζ = 1/2: 56i (×2), 37 (×2), 86 (×2), 101 (×2), 109 (×2), 119 (×2), 120 (×2), 163 (×2), 173 (×2), 186 (×2), 209 (×2), 233 (×2), 251 (×2), 255 (×2), 293 (×2), …, 1180 (×2), 1185 (×2), 1200 (×2), 1314 (×2), 1323 (×2).", "Along (ζ, ζ, 0), ζ = 0: as above; ζ = 1/4*: 62i, 46i, 31i, 46, 70, 80, 82, 91, 91, 107, 115, 127, 137, 142, 165, …, 1194, 1265, 1323, 1331, 1331; ζ = 3/8*: 72i, 61i, 59i, 15, 20, 57, 63, 74, 112, 123, 127, 132, 140, 147, 166, …, 1196, 1198, 1304, 1325, 1327 (×2); ζ = 1/2: 61i (×4), 43 (×4), 125 (×4), 164 (×4), 184 (×4), 231 (×4), 253 (×4), 286 (×4), 308 (×4), 328 (×4), 334 (×4), 363 (×4), 384 (×4), 397 (×4), 422 (×4), …, 1146 (×4), 1161 (×4), 1181 (×4), 1196 (×4), 1323 (×4).", "Along (ζ, ζ, ζ), ζ = 0: as above; ζ = 1/4*: 56i, 32i (×2), 11i, 27 (×2), 73, 89, 106 (×2), 116 (×2), 137 (×2), 172, 191, 192 (×2), 200 (×2), 205, 217 (×2), …, 1194 (×2), 1196, 1279, 1327 (×2), 1329; ζ = 1/2: 76i (×4), 94 (×4), 105 (×4), 150 (×4), 179 (×4), 232 (×4), 261 (×4), 270 (×4), 323 (×4), 342 (×4), 352 (×4), 356 (×4), 382 (×4), 385 (×4), 414 (×4), …, 1141 (×4), 1174 (×4), 1181 (×4), 1203 (×4), 1318 (×4)."], "on_the_method": {"caveats": ["Stability: there are imaginary modes at 3 of the 4 wavevectors that were calculated.", "The following don't count as values, since they need every mode to be real. With every imaginary mode, which is 2.6% of all, taken as a real one of the same size, the sums over the zone give a mean frequency of 553 cm⁻¹, a zero-point energy of 102.8 meV per atom, and at 298 K an entropy of 14.8 and a heat capacity of 15.1 J/(K·mol of atoms)."]}}, "run_times": {"this_calculation": ["The learned potential PET-OMAD, relaxation, and finite-displacement phonons in a supercell (320 atoms, 240 displacements): 75 s on 16 vCPUs (AMD EPYC).", "phonopy, phonon spectrum and thermal properties from given force constants (40 atoms): 2 s on 4 vCPUs (AMD EPYC).", "phonopy, phonon dispersion from given force constants (40 atoms): 2 s on 4 vCPUs (AMD EPYC).", "Together these used 20 vCPU-minutes."]}}